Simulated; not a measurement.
{"formula": "K3Mn2Cl7", "space_group": "I4/mmm", "property": "relaxed structure and formation energy", "method": {"name": "r²SCAN+U+rVV10 (U = 1.7 eV on Mn)", "program": "dft", "known_error": "On oxides and halides with a U in our tests, it missed measured formation enthalpies by 0.03 eV per atom and volumes by 2% on average. Its competing phases and elements may have used any of our builds. Put on one zero, their energies agreed within 0.13 meV per atom in nine of ten, but about one magnetic run in fifty ended in another state."}, "notes": ["The hull is built from a list of measured and predicted phases of these elements, in the same method. Most of those were relaxed by a learned potential and then loosely by DFT, which in a few left the potential's cell as it was.", "The energies of the metals with a U, and of O₂, F₂ and Cl₂, each have a shift that is fitted to measured formation enthalpies.", "A label such as K1 counts that element's sites, in the structure's order.", "The formation energy is relative to bcc K, Mn's fitted energy and Cl₂'s fitted energy.", "Our list of phases has no other structure of this formula, so none was compared.", "Its gap is called direct or indirect in the zone of the magnetic cell, which is twice as large as the crystal's primitive cell and folds its bands.", "In our tests on five chlorides and bromides, the gap in r²SCAN with a U was up to 1.5 eV too narrow.", "r²SCAN+U+rVV10 can choose the wrong magnetic order, or give one to a crystal that really has none."], "caution": "Some of these results are doubtful; see the notes after them.", "structure": {"cell": {"a": 4.997, "c": 25.327}, "sites": [["K", "2a", 0, 0, 0], ["K", "4e", 0, 0, 0.1807], ["Mn", "4e", 0, 0, 0.399], ["Cl", "2b", 0, 0, 0.5], ["Cl", "4e", 0, 0, 0.3014], ["Cl", "8g", 0, 0.5, 0.0964]], "relaxed_in": "r²SCAN+U+rVV10 (U = 1.7 eV on Mn)", "before_relaxation": {"source": "a calculated one from the Materials Project", "space_group": "I4/mmm", "cell": {"a": 5.01, "c": 25.505}, "sites": [["K", "2a", 0, 0, 0], ["K", "4e", 0, 0, 0.1813], ["Mn", "4e", 0, 0, 0.3998], ["Cl", "2b", 0, 0, 0.5], ["Cl", "4e", 0, 0, 0.3027], ["Cl", "8g", 0, 0.5, 0.0968]]}}, "values": {"formation_energy_eV_per_atom": -1.954, "energy_above_hull_meV_per_atom": 19, "band_gap_eV": 4.7, "gap_is_direct": false, "least_direct_gap_eV": 4.75, "density_g_per_cm3": 2.5, "volume_Å3_per_atom": 26.35, "magnetic_order": "antiferromagnetic", "kind_of_order_is_decided_in_this_method": true, "net_moment_μB_per_formula_unit": 0.0, "dimensions_of_bonding": 3, "is_polar": false, "nearest_neighbours_Å": {"Mn–Cl": 2.47, "K–Cl": 3.06}, "neighbours": {"K1": "12 Cl (8 at 3.49 and 4 at 3.53 Å) [KCl₁₂ cuboctahedron]", "K2": "9 Cl (1 at 3.06, 4 at 3.29 and 4 at 3.56 Å)", "Mn": "6 Cl (1 at 2.47, 4 at 2.50 and 1 at 2.56 Å) [MnCl₆ octahedron]", "Cl1": "2 Mn at 2.56 Å (180° apart) and 4 K at 3.53 Å", "Cl2": "1 Mn at 2.47 Å and 5 K (1 at 3.06 and 4 at 3.56 Å)", "Cl3": "2 Mn at 2.50 Å (175° apart) and 4 K (2 at 3.29 and 2 at 3.49 Å)"}, "lowest_mixture_of_other_formulas": [{"formula": "KMnCl3", "space_group": "Pnma", "share_of_atoms": 0.694, "formation_energy_eV_per_atom": -1.919, "structure_is_from": "the Materials Project"}, {"formula": "K4MnCl6", "space_group": "R-3c", "share_of_atoms": 0.306, "formation_energy_eV_per_atom": -2.097, "structure_is_by_analogy": true}], "energy_above_that_mixture_meV_per_atom": 19}, "measured": ["Measured: density 2.47 g/cm³ (K3Mn2Cl7 type, tetragonal, X-ray density).", "Measured: density 2.45 g/cm³ (K3Mn2Cl7 type, tetragonal, pycnometry)."], "notes_on_the_results": {"notes": ["A learned potential took the relaxation's first steps, and DFT finished it. Its relaxation looked for no distortion of lower symmetry, except any that an order of spins or orbitals brings. A separate calculation of its harmonic phonons, in the same method, gave an imaginary mode. That may mean that the crystal would distort at 0 K, but in a metal or a magnet it can also be only an error of that calculation. These values are for the structure as given.", "Through its 6 Cl, Mn shares corners with 5 Mn (Mn–Cl–Mn 175 to 180°). That count leaves out K.", "The relaxed crystal is itself among the listed phases, one from the Materials Project, and the Materials Project or the COD lists a sample in its space group.", "Occupations of the d shells' natural orbitals, out of 1 for each spin, with U = 1.7 eV on Mn: Mn, majority 1.00 × 3, 0.99 × 2 and minority 0.10 × 2, 0.03 × 3."]}, "run_times": {"relaxation_and_ground_state": ["r²SCAN+U+rVV10 single point, 6 runs (12 atoms, spin-polarised): from 10 s (49 k-points, light settings) to 16 s (64 k-points, light settings) on 4 vCPUs (AMD EPYC), summing to 79 s.", "r²SCAN+U+rVV10 single point, 8 runs (spin-polarised): from 7 s (24 atoms, 25 k-points, light settings) to 18 s (24 atoms, 64 k-points) on 16 vCPUs (AMD EPYC), summing to 84 s.", "r²SCAN+U+rVV10 relaxation (12 atoms, 49 k-points, spin-polarised, 6 steps): 12 s on 16 vCPUs (AMD EPYC).", "r²SCAN+U+rVV10 single point with band energies, 2 runs (24 atoms, 64 k-points, spin-polarised): 28 s (bands at 41 k-points) and 32 s (bands at 42 k-points) on 16 vCPUs (AMD EPYC).", "Together these used 47 vCPU-minutes."]}}